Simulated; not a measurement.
{"formula": "C11H12Cl2", "space_group": "P-1", "property": "effective masses", "method": {"name": "r²SCAN+rVV10 without spin–orbit coupling or phonons, as the bare bands' conductivity masses, averaged over each edge's carriers at 300 K", "program": "The DFT code and BoltzTraP2 26.3.1", "known_error": "We have no test on crystals of molecules, whose masses depend strongly on the functional, and whose real carriers often hop as small polarons."}, "notes": ["A carrier's mass is the harmonic mean over directions.", "The distance to the next band is the least at one k-point, among the states within 0.1 eV of the edge.", "Coordinates of k are in the reciprocal axes of the conventional cell.", "The remaining notes are on the crystal's structure and ground state.", "In a crystal of molecules, the gap in r²SCAN+rVV10 was typically 35 to 45% narrower than by G₀W₀ in our tests."], "values": {"electron_mass_mₑ": 2.7, "electron_masses_by_direction_mₑ": {"at 12° from [011]": 1.4, "at 15° from [01−1]": 4.4, "at 16° from the normal to the bc plane": 7.4}, "electron_density_of_states_mass_mₑ": 4.1, "effective_density_of_conduction_states_at_300_K_per_cm3": 2.1e+20, "conduction_bottom_at": "near k = (0.14, 0.53, 0.02)", "distance_to_the_next_conduction_band_eV": 0.09, "hole_mass_mₑ": 2.9, "hole_masses_by_direction_mₑ": {"at 13° from [1−1−1]": 1.5, "at 9° from [11−1]": 3.4, "at 24° from a": 26}, "hole_density_of_states_mass_mₑ": 3.9, "effective_density_of_valence_states_at_300_K_per_cm3": 1.9e+20, "valence_top_at": "zone-boundary point k = (0.5, 0, 0)", "distance_to_the_next_valence_band_eV": 0.15}, "structure": {"cell": {"a": 6.702, "b": 8.674, "c": 9.675, "alpha": 81.61, "beta": 70.27, "gamma": 67.43}, "sites": [["C", "2i", 0.0226, 0.3834, 0.2975], ["C", "2i", 0.0523, 0.2348, 0.2416], ["C", "2i", 0.152, 0.8406, 0.2084], ["C", "2i", 0.1968, 0.3993, 0.3347], ["C", "2i", 0.2576, 0.0999, 0.2214], ["C", "2i", 0.2966, 0.9455, 0.1504], ["C", "2i", 0.3961, 0.7681, 0.2086], ["C", "2i", 0.401, 0.2652, 0.3162], ["C", "2i", 0.4315, 0.1165, 0.2594], ["C", "2i", 0.4328, 0.3643, 0.9008], ["C", "2i", 0.4386, 0.7435, 0.3554], ["H", "2i", 0.0835, 0.7774, 0.7877], ["H", "2i", 0.1367, 0.5123, 0.6883], ["H", "2i", 0.1714, 0.5157, 0.3788], ["H", "2i", 0.2619, 0.3681, 0.916], ["H", "2i", 0.3144, 0.8393, 0.4336], ["H", "2i", 0.3464, 0.9543, 0.031], ["H", "2i", 0.3931, 0.2552, 0.6593], ["H", "2i", 0.408, 0.987, 0.7561], ["H", "2i", 0.4336, 0.6221, 0.4034], ["H", "2i", 0.4399, 0.4872, 0.8605], ["H", "2i", 0.4603, 0.3412, 1.0078], ["H", "2i", 0.4626, 0.7248, 0.6537], ["Cl", "2i", 0.0676, 0.1121, 0.6233], ["Cl", "2i", 0.0688, 0.7704, 0.0812]], "relaxed_in": "r²SCAN+rVV10", "starting_structure": "a measured one from the Crystallography Open Database"}, "ground_state": {"method": "r²SCAN+rVV10", "program": "dft", "energy_above_hull_meV_per_atom": 160, "magnetic_order": "none"}, "run_times": {"this_property": ["r²SCAN+rVV10 single point with band energies, 6 runs (50 atoms, 24 k-points): from 7 s (bands at 1 k-point) to 35 s (bands at 320 k-points) on 16 vCPUs, summing to 2.1 min.", "BoltzTraP2, band interpolation and Boltzmann transport (50 atoms, 7 bands, 586 irreducible k-points): 7 s on 4 vCPUs (AMD EPYC).", "Together these used 34 vCPU-minutes."]}}